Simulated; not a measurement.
{"formula": "LiLa(CO3)2", "space_group": "C2/c", "property": "Bader charges", "method": {"name": "r²SCAN, with Bader's analysis of the density", "program": "our DFT code", "known_error": "In our tests on over 100 crystals, our DFT code's and VASP's mean charges of an element differed by 0.01 e in the median, and by about 0.3 e at most, in perchlorates, where our DFT code's match a calculation with all the electrons."}, "notes": ["A Bader charge is not an oxidation state: in a salt it's usually smaller, and in an alloy it also counts how the atoms share the space.", "Our own script averages the atoms' charges, and gives any maximum of the density on a bond between two like atoms of a non-metal or metalloid to those atoms.", "The remaining notes are on the crystal's structure and ground state.", "The gap in r²SCAN is typically 20 to 30% too narrow, by our tests."], "structure": {"cell": {"a": 10.175, "b": 7.874, "c": 6.884, "beta": 124.78}, "sites": [["Li", "4e", 0, 0.2475, 0.25], ["La", "4e", 0, 0.8053, 0.25], ["C", "8f", 0.2321, 0.4425, 0.6273], ["O", "8f", 0.1211, 0.0852, 0.1961], ["O", "8f", 0.1237, 0.3308, 0.5592], ["O", "8f", 0.2029, 0.4147, 0.0211]], "relaxed_in": "r²SCAN", "starting_structure": "a calculated one from the Materials Project"}, "values": {"mean_charges_e": {"Li": 0.9, "La": 2.33, "C": 2.39, "O": -1.33}, "mean_basin_volumes_Å3": {"Li": 3.0, "La": 17.5, "C": 3.1, "O": 14.4}}, "ground_state": {"method": "r²SCAN", "program": "our DFT code", "energy_above_hull_meV_per_atom": 0, "magnetic_order": "none"}, "run_times": {"this_property": ["Our DFT code, r²SCAN single point with Bader charges (20 atoms, 180 k-points): 9 s on 16 vCPUs (AMD EPYC)."]}}